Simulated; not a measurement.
{"series": "Permittivity and gap: anatase TiO₂ with 1 Ca for Ti in 16 formula units, made neutral, in the lowest arrangement found, stress-free", "what_changes": "what makes it neutral", "about": "These values are gathered from the members' own records, and the series may have further members that aren't given here. A pair of members is compared in the methods that have both. The methods disagree on it if two put it in opposite orders, each by more than any stated margin, and it's otherwise too close to tell if one is within that margin. Signs are counted likewise. A percentage is null where the mean size is within the margin. Agreement between methods doesn't show that they're right.", "quantities": [{"quantity": "1000 over the mean static permittivity", "methods_and_checks": ["DFT in VASP at 0 K, in small ordered cells, from structures that the learned potential PET-MAD proposed. Each functional has its own relaxations. A ferroelectric cell's permittivity is that of one frozen domain. So a dopant or strain that makes it more polar can lower it here, and yet raise it at room temperature, by bringing the Curie point nearer. No such permittivity has a check against measurements. Of the checks against measurements that bear on such cells, r²SCAN+rVV10 passed 1 and missed 3, as the members' records say. It missed the check of changes with doping and alloying. A doped cell is one arrangement in one shape of cell, either of which can decide the sign of a change."], "members": [{"member": "1 O vacancy", "note": "By formal charges, its ions' shifts give a polarisation in µC/cm² of 1.9 in r²SCAN+rVV10, 2 in PBEsol and 1 in the LDA. Its own record lists a doubt.", "r²SCAN+rVV10": 22.7, "PBEsol": 20.6, "LDA": 15.2}, {"member": "2 F for O", "r²SCAN+rVV10": 24.7, "PBEsol": 22.9, "LDA": 26.9}, {"member": "2 Ta for Ti", "note": "As the cell repeats, its added Ca and Ta atoms form endless rows of sites under 4 Å apart. By formal charges, its ions' shifts give a polarisation in µC/cm² of 1.6 in r²SCAN+rVV10, 2.7 in PBEsol and 1.6 in the LDA. Its own record lists a doubt.", "r²SCAN+rVV10": 20.3, "PBEsol": 20.1, "LDA": 18.4}, {"member": "2 interstitial H", "note": "By formal charges, its ions' shifts give a polarisation in µC/cm² of 1 in r²SCAN+rVV10, 0.5 in PBEsol and 0.9 in the LDA.", "r²SCAN+rVV10": 23.4, "PBEsol": 22.0, "LDA": 26.9}], "agreement": {"margin": 0.4, "all methods": {"on_each_member's_sign": {"agree": 4, "disagree": 0}, "on_each_pair's_order": {"agree": 4, "disagree": 1, "too_close_to_tell": 1}}, "PBEsol against r²SCAN+rVV10": {"on_each_member's_sign": {"agree": 4, "disagree": 0}, "on_each_pair's_order": {"agree": 6, "disagree": 0}, "mean_difference": -1.37, "mean_absolute_difference_as_percent_of_the_mean_size": 6.0, "mean_absolute_difference_in_changes_between_members_as_percent_of_their_mean_size": 43.9}, "LDA against r²SCAN+rVV10": {"on_each_member's_sign": {"agree": 4, "disagree": 0}, "on_each_pair's_order": {"agree": 4, "disagree": 1, "too_close_to_tell": 1}, "mean_difference": -0.925, "mean_absolute_difference_as_percent_of_the_mean_size": 16.6, "mean_absolute_difference_in_changes_between_members_as_percent_of_their_mean_size": 266.9}}}, {"quantity": "the permittivity between fields of ±1 MV/cm along the most polarisable axis", "methods_and_checks": ["DFT in VASP at 0 K, in small ordered cells, from structures that the learned potential PET-MAD proposed. Each functional has its own relaxations. Of the checks against measurements that bear on such cells, r²SCAN+rVV10 passed none and missed 1, as the members' records say. A doped cell is one arrangement in one shape of cell, either of which can decide the sign of a change."], "members": [{"member": "1 O vacancy", "note": "Its own record lists a doubt.", "r²SCAN+rVV10": 52.7, "PBEsol": 60.3, "LDA": 44.3}, {"member": "2 F for O", "r²SCAN+rVV10": 48.1, "PBEsol": 51.8, "LDA": 43.5}, {"member": "2 Ta for Ti", "note": "As the cell repeats, its added Ca and Ta atoms form endless rows of sites under 4 Å apart. The field switches it in r²SCAN+rVV10 and PBEsol. Its own record lists a doubt.", "r²SCAN+rVV10": 82.3, "PBEsol": 86.8, "LDA": 68.2}, {"member": "2 interstitial H", "r²SCAN+rVV10": 49.9, "PBEsol": 53.5, "LDA": 43.3}], "agreement": {"margin": 2.0, "all methods": {"on_each_member's_sign": {"agree": 4, "disagree": 0}, "on_each_pair's_order": {"agree": 3, "disagree": 0, "too_close_to_tell": 3}}, "PBEsol against r²SCAN+rVV10": {"on_each_member's_sign": {"agree": 4, "disagree": 0}, "on_each_pair's_order": {"agree": 5, "disagree": 0, "too_close_to_tell": 1}, "mean_difference": 4.85, "mean_absolute_difference_as_percent_of_the_mean_size": 8.3, "mean_absolute_difference_in_changes_between_members_as_percent_of_their_mean_size": 12.1}, "LDA against r²SCAN+rVV10": {"on_each_member's_sign": {"agree": 4, "disagree": 0}, "on_each_pair's_order": {"agree": 3, "disagree": 0, "too_close_to_tell": 3}, "mean_difference": -8.43, "mean_absolute_difference_as_percent_of_the_mean_size": 14.5, "mean_absolute_difference_in_changes_between_members_as_percent_of_their_mean_size": 28.7}}}, {"quantity": "the gap, in eV", "methods_and_checks": ["DFT in VASP at 0 K, in small ordered cells, from structures that the learned potential PET-MAD proposed. Each functional has its own relaxations, but for the hybrids and any G₀W₀, which are on the r²SCAN+rVV10 structures. Of the checks against measurements that bear on such cells, HSE06 passed 1 and missed none, as the members' records say. A doped cell is one arrangement in one shape of cell, either of which can decide the sign of a change."], "members": [{"member": "1 O vacancy", "note": "Its own record lists a doubt.", "r²SCAN+rVV10": 2.63, "PBEsol": 2.25, "LDA": 2.24, "HSE06": 3.75, "dielectric-dependent hybrid": 3.7}, {"member": "2 F for O", "r²SCAN+rVV10": 2.57, "PBEsol": 2.18, "LDA": 2.16, "HSE06": 3.74, "dielectric-dependent hybrid": 3.68}, {"member": "2 Ta for Ti", "note": "As the cell repeats, its added Ca and Ta atoms form endless rows of sites under 4 Å apart. Its own record lists a doubt.", "r²SCAN+rVV10": 2.51, "PBEsol": 2.1, "LDA": 2.11, "HSE06": 3.65, "dielectric-dependent hybrid": 3.58}, {"member": "2 interstitial H", "r²SCAN+rVV10": 2.57, "PBEsol": 2.21, "LDA": 2.25, "HSE06": 3.74, "dielectric-dependent hybrid": 3.66}], "agreement": {"margin": 0.02, "all methods": {"on_each_member's_sign": {"agree": 4, "disagree": 0}, "on_each_pair's_order": {"agree": 3, "disagree": 0, "too_close_to_tell": 3}}, "PBEsol against r²SCAN+rVV10": {"on_each_member's_sign": {"agree": 4, "disagree": 0}, "on_each_pair's_order": {"agree": 5, "disagree": 0, "too_close_to_tell": 1}, "mean_difference": -0.385, "mean_absolute_difference_as_percent_of_the_mean_size": 15.0, "mean_absolute_difference_in_changes_between_members_as_percent_of_their_mean_size": 44.4}, "LDA against r²SCAN+rVV10": {"on_each_member's_sign": {"agree": 4, "disagree": 0}, "on_each_pair's_order": {"agree": 4, "disagree": 0, "too_close_to_tell": 2}, "mean_difference": -0.38, "mean_absolute_difference_as_percent_of_the_mean_size": 14.8, "mean_absolute_difference_in_changes_between_members_as_percent_of_their_mean_size": 77.8}, "HSE06 against r²SCAN+rVV10": {"on_each_member's_sign": {"agree": 4, "disagree": 0}, "on_each_pair's_order": {"agree": 3, "disagree": 0, "too_close_to_tell": 3}, "mean_difference": 1.15, "mean_absolute_difference_as_percent_of_the_mean_size": 44.7, "mean_absolute_difference_in_changes_between_members_as_percent_of_their_mean_size": 50.0}, "dielectric-dependent hybrid against r²SCAN+rVV10": {"on_each_member's_sign": {"agree": 4, "disagree": 0}, "on_each_pair's_order": {"agree": 4, "disagree": 0, "too_close_to_tell": 2}, "mean_difference": 1.09, "mean_absolute_difference_as_percent_of_the_mean_size": 42.2, "mean_absolute_difference_in_changes_between_members_as_percent_of_their_mean_size": 38.9}}}]}